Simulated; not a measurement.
{"formula": "K2CrI4", "space_group": "I4/mmm", "property": "band gap", "method": {"name": "HSE06, without phonons or spin–orbit coupling", "program": "dft", "known_error": "In our tests HSE06 and r²SCAN disagreed on which magnets are half-metals, as on Co₂MnSi and Co₂FeSi, and we have no test of one spin's gap against measurement."}, "notes": ["HSE06 exaggerates a metal's splitting of the spins, and can make a half-metal of one that really has no such gap, or no moments.", "The calculation keeps the crystal's symmetry, so it could miss a gap that needs orbitals or charges to order, or atoms to pair.", "The remaining notes are on the crystal's structure and ground state.", "r²SCAN+U+rVV10 can choose the wrong magnetic order, or give one to a crystal that really has none."], "caution": "Some of these results are doubtful; see the notes after them.", "values": {"band_gap_eV": 0.0, "gap_of_one_spin_eV": 4.48, "sizes_of_the_largest_moments_within_atomic_spheres_μB": {"Cr": 3.8}}, "structure": {"cell": {"a": 5.689, "c": 17.152}, "sites": [["K", "4e", 0, 0, 0.3653], ["Cr", "2a", 0, 0, 0], ["I", "4c", 0, 0.5, 0], ["I", "4e", 0, 0, 0.1642]], "relaxed_in": "r²SCAN+U+rVV10 (U = 1 eV on Cr)", "starting_structure": "a calculated one from the Alexandria database"}, "ground_state": {"method": "r²SCAN+U+rVV10", "program": "dft", "energy_above_hull_meV_per_atom": 59, "band_gap_eV": 0.0, "band_gap_with_spin_orbit_eV": 0.0, "magnetic_order": "ferromagnetic", "kind_of_order_is_decided_in_this_method": false}, "notes_on_the_results": {"notes": ["Those differ slightly, which adds to the error of any difference between the runs, and can by itself fail a check.", "It is a half-metal in HSE06: the minority spin has a gap of 4.48 eV, with the Fermi level about 2.1 eV above the gap's lower edge.", "In r²SCAN+U+rVV10 it is a half-metal too.", "The remaining notes are on the crystal's structure and ground state.", "The magnetic order is undecided, since the lowest states are too close to rank with confidence.", "The Cr ions lie on a symmetry axis and, by a rough count from the net moment, may have their d level partly filled, and no run started from a Jahn–Teller distortion that alternates from ion to ion. So r²SCAN+U+rVV10 could have missed a gap that needs such a distortion, or an order of the orbitals or charges.", "The crystal comes out as a metal with its U, which suits insulators: a U favours moments, and an order of charges or orbitals that would open a gap can be missed."]}, "run_times": {"this_property": ["HSE06 single point with band energies (7 atoms, 75 k-points, bands at 6 k-points, spin-polarised): 40 s on 16 vCPUs (Intel Xeon).", "HSE06 single point with band energies (7 atoms, 75 k-points, bands at 6 k-points, spin-polarised): 52 s on 32 vCPUs (Intel Xeon).", "PBEsol+U single point, 4 runs (7 atoms, 9 k-points, spin-polarised): 4 to 14 s each on 4 vCPUs (Intel Xeon), summing to 33 s.", "PBEsol+U search for the lowest filling of the orbitals (7 atoms, 9 k-points, spin-polarised, light settings): 10 s on 4 vCPUs (Intel Xeon).", "PBEsol+U single point, 2 runs (7 atoms, 9 k-points, spin-polarised): 7 to 10 s each on 4 vCPUs (Intel Xeon).", "Together these used 42 vCPU-minutes."]}}